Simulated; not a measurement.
{"formula": "FrPbBi", "space_group": "Imm2", "property": "refractive index and optical absorption", "method": {"name": "r²SCAN+rVV10 by independent particles, moved to HSE06's gap, without excitons, local fields, phonons or spin–orbit coupling", "program": "dft", "known_error": "In our tests on 54 crystals with direct gaps over 1.2 eV, it missed the refractive index measured below the gap by 3% on average, while Abbe numbers were about a quarter too high, and absorption near the edge was often only half the measured."}, "notes": ["If p, d or f levels of Pb and Bi form a band edge, spin–orbit coupling mixes them, which can brighten a weak or forbidden transition, though not one that parity forbids, and can shrink the spread between polarisations.", "Coordinates of k are in the reciprocal axes of the conventional cell.", "The remaining notes are on the crystal's structure and ground state.", "Nearly all the compounds of Fr from which the hull is built are copies of like elements' compounds, so a missing competing phase is likelier than usual.", "The ground state's two gaps alone don't show whether spin–orbit coupling has inverted the bands.", "Without spin–orbit coupling, the gap in r²SCAN+rVV10 of a compound of Pb, Bi or Po can be far wider than the real one, as it is in PbTe and Bi₂Te₃."], "caution": "Some of these results are doubtful; see the notes after them.", "values": {"refractive_index_at_long_wavelengths": 3.75, "electronic_permittivity": 14.1, "refractive_index_at_589_nm": 4.68, "refractive_index_at_589_nm_by_polarisation": {"along a": 5.62, "along b": 3.9, "along c": 4.78}, "birefringence_at_long_wavelengths": 0.316, "birefringence_at_589_nm": 1.723, "abbe_number": null, "onset_of_direct_absorption_at_1_per_μm_eV": 1.2, "onset_above_band_gap_eV": 0.46, "onset_of_direct_absorption_at_10_per_μm_eV": 1.62, "direct_absorption_at_589_nm_per_μm": 68, "efficiency_of_an_ideal_solar_cell_0.5_μm_thick_by_direct_absorption_percent": 19.1}, "structure": {"cell": {"a": 7.042, "b": 7.299, "c": 10.156}, "sites": [["Fr", "2a", 0, 0, 0], ["Fr", "2b", 0, 0.5, 0.2528], ["Pb", "4d", 0, 0.2143, 0.6051], ["Bi", "4c", 0.216, 0, 0.3874]], "relaxed_in": "r²SCAN+rVV10", "starting_structure": "a guess, made by putting other elements into another crystal's structure, with its cell estimated from like compounds, by learned potentials and a fit to DFT's volumes"}, "ground_state": {"method": "r²SCAN+rVV10", "program": "dft", "energy_above_hull_meV_per_atom": 0, "magnetic_order": "none"}, "notes_on_the_results": {"notes": ["Every transition is moved up by 0.21 eV, which makes the least direct gap 0.82 eV, as in HSE06. The band gap in HSE06 is 0.74 eV, and without phonons nothing is absorbed between the two.", "The transition across r²SCAN+rVV10's least direct gap, at the zone-boundary point k = (0.5, 0.5, 0.5), is weak: its Kane energy 2|p|²/m is 0.25 eV, as a mean over polarisations (0.12 along a, 0.64 along b and 0.00 along c). The first transition at that point whose mean Kane energy is 1 eV or more lies 1.05 eV higher.", "Direct absorption that is under 1 per μm, but can still matter in a thick piece, begins at the least direct gap of 0.82 eV.", "Some polarisation reaches 1 per μm at 0.84 eV, and at 1.34 eV all of them do, a spread of 0.50 eV. By axis, it is first reached at 1.15 eV along a, 0.84 eV along b and 1.34 eV along c. In between, the strongest absorption falls back to 1.4 per μm, at 1.14 eV.", "Up to 8 eV, the mean ε₂, smoothed by 0.1 eV, has a peak of 31 at 2.2 eV.", "Light of 589 nm lies above the direct gap, so the index there is the real part of a complex one, which we haven't tested and which can change fast with the wavelength. The mean index doesn't rise from 656 nm to 486, where it is 5.28 and 2.78, so it has no Abbe number.", "Sunlight (AM1.5G) offers 58.2 mA/cm² above the band gap of 0.74 eV, of which a film 500 nm thick on a mirror, with no reflection at its front, absorbs 45.4 by direct transitions. With only the radiative loss of a perfect absorber with that gap, a film's efficiency would be 19.1%.", "Spin–orbit coupling, which is left out, narrows the least direct gap by 0.15 eV, and may move the onsets by as much.", "Spin–orbit coupling may invert these bands, which would make this spectrum's edge false.", "The onsets share the error of HSE06's gap. In our tests on 27 semiconductors to which it gave under 1 eV, HSE06 missed the measured gap by 0.2 eV on average."]}, "run_times": {"this_property": ["HSE06 single point with band energies, 2 runs (6 atoms, 4×4×4 k-mesh): 13 s (bands at 1 k-point) and 35 s (bands at 3 k-points) on 16 vCPUs (Intel Xeon).", "r²SCAN+rVV10 single point with independent-particle optics, 2 runs (6 atoms, 5×5×5 k-mesh): 57 s (1 k-point for the optics, 12 empty bands) and 8.0 min (44 empty bands, k·p interpolation between the k-points) on 4 vCPUs (Intel Xeon).", "Together these used 48 vCPU-minutes."]}}